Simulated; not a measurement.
{"title": "Diffusion of Sn through W₂C, by W vacancies", "series": ["Guests in W₂C, on the W site", "Sn in conducting carbides, on a metal's site"], "method": "Plane-wave PAW DFT in our DFT code, in a neutral periodic cell of the ideal crystal, of fixed size, at 0 K, with no zero-point energy or spin–orbit coupling. The learned potential PET-OMat-S 1.0 proposed starting structures, and gives none of the values. r²SCAN relaxed them with quicker settings: a 2×2×2 k-mesh, a smearing of 0.2 eV, coarser grids, larger cores for a host's late metals, and plane waves that fade out around 390 eV. r²SCAN's energies are single points at those structures, on a 6×6×6 mesh (interpolated from a coarser one) with that cutoff at 390 eV and a search for lower electronic and magnetic states, and are extrapolated from a smearing of 0.1 eV to none. PBEsol, RPBE and optB86b-vdW gave single points on the coarse mesh, with spin only where r²SCAN has moments and with those structures stretched to each one's own lattice, and take r²SCAN's correction for the mesh.", "search": "The potential found 32 forms and tried 148 paths between them. r²SCAN then made 20 relaxations, screened the saddles that could matter by single points, and made 13 climbing-image elastic bands, from bent starts. No saddle's vibrations were calculated. The search allows one vacancy, within 5.3 Å of the guest, and at most one host atom on a wrong site, so it leaves out clusters of vacancies. This is diffusion through the perfect lattice, while in a real film grain boundaries are often much faster.", "definitions": "The migration barrier is the highest saddle of the lowest path found on which the guest can travel without end, over the defect's lowest form. The pair has to travel as a whole, so the vacancy must also get round the guest, or leave it and come back. A binding energy is positive where the two attract. The activation energies are the highest saddle over the lone guest on its site, with and without the cost of making the vacancy, and hold at low temperature while few guests are paired. But where a vacancy costs less than the binding energy, most guests on these sites are paired in equilibrium, so the one with equilibrium vacancies counts from the pair, and equals the migration barrier. Clusters aren't allowed for. A guest that prefers another sort of site has to pay that difference too. A removed host atom goes to a reservoir at either of two limits. Each is where the host meets that pure element (body-centred cubic W; diamond) or, if that comes first, where the other element's vacancies cost nothing. Each method has its own limits, which are named as in r²SCAN. These are outer bounds, which ignore antisites, the host's other compounds and any that the guest would form. A relaxation volume is by how much the defect would swell the crystal at a fixed shape (which the bulk modulus also assumes), and directions are on the conventional cell's three axes.", "known_errors": "Against measurements, the main method's activation energies with equilibrium vacancies, taken at a pure element's chemical potential or midway between the two and not at these records' narrower limits, were 51% off on average (2.25 eV, and at worst 101% too high, for Mo in MoSi₂) for 10 cases in TiC, ZrC, NbC, NiAl, MoSi₂, TiSi₂, CoSi₂ and TiN, and 9 were too high. That misses our mark for the values. The other functionals erred alike. The cell's size and the search's limits explain a part. The rest, which wasn't tested, is probably that real samples are off stoichiometry, and diffuse by clusters of defects or along boundaries. So diffusion in a real film may be many decades faster. The barrier wasn't checked apart from the other terms. In tests, a final mesh 1.6 times as dense moved 9 barriers by 0.01 eV on average (0.4% of their size, and 0.03 eV at most), and 21 vacancies' formation energies by 0.03 eV on average (1.4% of their size, and 0.13 eV at most). Cells of twice the size moved 14 barriers by 0.09 eV on average (3.0% of their size, and 0.39 eV at most), and 12 vacancies' formation energies by 0.07 eV on average (2.3% of their size, and 0.29 eV at most). VASP in our DFT code's place moved 7 barriers by 0.01 eV on average (0.3% of their size, and 0.02 eV at most), and 4 vacancies' formation energies by 0.01 eV on average (0.3% of their size, and 0.02 eV at most). The search can miss a lower path or form. Of 53 routes that a test searched again, twice as hard and with other potentials, 4 ended with a saddle or a resting form over 0.1 eV lower, and 2 with one that much higher, by up to 23% of the barrier. Binding energies are less sure in proportion. The denser mesh moved 7 of them by 0.03 eV on average (9% of their size, and 0.06 eV at most), and the larger cells moved 10 by 0.04 eV (10%, and 0.14 eV at most).", "doubts": ["Some of these results are doubtful; see the notes after them."], "host": {"name": "W₂C", "structure": "ε-Fe₂N type, a hexagonal metal with half its octahedral holes filled", "space_group": "P-31m (162)", "r²SCAN lattice constants, Å": [5.226, 5.226, 4.745], "r²SCAN bulk modulus, GPa": 352, "supercell": "108 sites, at least 11.48 Å from their images", "formation energy, eV per atom": {"r²SCAN": -0.03, "PBEsol": -0.08, "RPBE": -0.05, "optB86b-vdW": -0.07}, "r²SCAN mean Bader charges, e": {"W": 0.89, "C": -1.78}, "r²SCAN chemical potentials, in eV from the pure elements'": {"W-rich": {"W": 0.0, "C": -0.08}, "C-rich": {"W": -0.04, "C": 0.0}}}, "values": {"migration barrier, eV": {"r²SCAN": 3.72, "PBEsol": 3.82, "RPBE": 3.67, "optB86b-vdW": 3.75}, "vacancy's formation energy, eV": {"against pure W": {"r²SCAN": 1.42, "PBEsol": 1.89, "RPBE": 1.39, "optB86b-vdW": 1.73}, "W-rich": {"r²SCAN": 1.42, "PBEsol": 1.87, "RPBE": 1.37, "optB86b-vdW": 1.7}, "C-rich": {"r²SCAN": 1.38, "PBEsol": 1.76, "RPBE": 1.31, "optB86b-vdW": 1.63}}, "activation energy with equilibrium vacancies, eV": {"W-rich": {"r²SCAN": 3.72, "PBEsol": 4.3, "RPBE": 3.67, "optB86b-vdW": 3.99}, "C-rich": {"r²SCAN": 3.72, "PBEsol": 4.2, "RPBE": 3.67, "optB86b-vdW": 3.91}}, "binding energy of the lowest pair, eV": {"r²SCAN": 1.44, "PBEsol": 1.38, "RPBE": 1.38, "optB86b-vdW": 1.46}, "activation energy at a fixed concentration of vacancies, eV": {"r²SCAN": 2.29, "PBEsol": 2.43, "RPBE": 2.29, "optB86b-vdW": 2.29}, "r²SCAN binding energy of a pair 5.17 Å apart, partly with the quicker settings, eV": 0.03, "the path's highest hop that moves the guest": {"in which": "an atom of W moves 3.03 Å", "its top over the lowest pair, eV": {"r²SCAN": 3.72, "PBEsol": 3.82, "RPBE": 3.67, "optB86b-vdW": 3.75}}, "directions": "That barrier is for travel within the (0 0 1) plane or any equivalent. A vacancy that goes further than 5.3 Å from the guest wasn't tried, and might open more directions at that barrier.", "migration barrier in all three dimensions (an upper bound), eV": {"r²SCAN": 4.05, "PBEsol": 4.03, "RPBE": 3.98, "optB86b-vdW": 3.99}, "agreement": "r²SCAN, PBEsol, RPBE and optB86b-vdW put the migration barrier from 3.67 to 3.82 eV, a spread of 4% of r²SCAN's value."}, "rates": {"about": "Each is log₁₀ of a rate in s⁻¹, as ν exp(−E/kT) with that functional's energy. ν is 3 THz, the frequency in a sine-shaped well of the limiting hop's r²SCAN height, length and mass. That leaves out the entropy and the number of equivalent hops, which can add two or more decades, and an error of 0.1 eV is 0.75 decades at 400 °C.", "one pair's passages over the highest saddle": {"100 °C": {"r²SCAN": -37.8, "PBEsol": -39.1, "RPBE": -37.0, "optB86b-vdW": -38.1}, "400 °C": {"r²SCAN": -15.4, "PBEsol": -16.1, "RPBE": -15.0, "optB86b-vdW": -15.6}, "800 °C": {"r²SCAN": -5.0, "PBEsol": -5.4, "RPBE": -4.7, "optB86b-vdW": -5.1}}}, "the lowest form, in r²SCAN": {"form": "The guest lies off the sites, 1.09 Å from the nearest. Empty or shared sites: W (1.1 Å from the guest), C (1.5 Å from the guest), W (1.8 Å from the guest). An atom of C (2.9 Å from the guest) lies off the sites, 2.03 Å from an atom of W.", "guest's nearest atoms' distances, Å": {"C": [2.59, 2.9, 3.07, 3.12], "W": [2.72, 2.73, 2.78, 2.81, 3.13, 3.22]}, "guest's Bader charge, e": 0.31, "guest's Bader volume, Å³": 19.5, "guest's moment, μB": 0.0, "relaxation volume, Å³": 1.1, "atoms around the guest (x y z from it, Å)": "C 1.24 0.96 2.06; W -0.53 -2.18 -1.54; W -2.39 1.04 0.81; W 0.41 2.58 0.97; W 2.24 -0.58 -1.59; C -1.31 -0.53 -2.54; C 1.24 0.93 -2.65; C 1.23 -2.05 2.00; W -2.24 -2.05 0.75; W 2.95 0.99 0.86; W -3.04 -0.56 -1.46; C -1.38 2.43 2.06; W -0.43 1.00 3.30"}, "the highest saddle, in r²SCAN": {"on a hop in which": "an atom of W moves 3.03 Å", "that atom's nearest atoms' distances, Å": {"C": [2.06, 2.13, 2.63], "W": [2.53], "Sn": [2.66]}, "guest's nearest atoms' distances, Å": {"C": [2.22, 2.26, 2.29], "W": [2.66, 2.81, 2.86, 2.87, 2.88]}, "guest's Bader charge, e": 0.74, "guest's Bader volume, Å³": 14.5, "guest's moment, μB": 0.0, "relaxation volume, Å³": 2.6, "atoms around the guest (x y z from it, Å)": "C -0.78 -1.51 1.42; C -0.65 1.81 -1.20; C 2.06 0.33 -0.96; W 1.86 1.11 1.54; W -1.52 0.24 -2.36; W -2.48 -1.41 0.16; W 1.15 -1.26 -2.30; W -1.53 0.22 2.44; W 0.21 -2.94 0.13; W -2.42 1.76 0.02; W 1.02 -1.43 2.44; W 1.15 1.62 -2.31; W 2.83 -1.28 0.10; W 0.19 3.23 0.12; C -3.23 0.15 -1.11"}, "path": {"about": "Energies here are r²SCAN's with the quicker settings, over form A, which is the lowest with the final ones. These hops can be repeated without end, and each round advances the guest by 2.61 Å along [0 1 0] on average.", "forms": {"A": {"energy, eV": 0.0, "form": "The guest lies off the sites, 1.09 Å from the nearest. Empty or shared sites: W (1.1 Å from the guest), C (1.5 Å from the guest), W (1.8 Å from the guest). An atom of C (2.9 Å from the guest) lies off the sites, 2.03 Å from an atom of W."}, "B": {"energy, eV": 0.39, "form": "The guest lies off the sites, 1.52 Å from the nearest. Empty sites: W (1.5 Å from the guest), W (1.5 Å from the guest)."}, "C": {"energy, eV": 1.37, "form": "The guest is on a site of W, 0.34 Å from its centre. Empty or shared sites: C (1.8 Å from the guest), W (5.0 Å from the guest). An atom of C (3.5 Å from the guest) lies off the sites, 2.05 Å from an atom of W."}, "D": {"energy, eV": 1.43, "form": "The guest is on a site of W, 0.14 Å from its centre. Empty site: W (5.1 Å from the guest)."}, "E": {"energy, eV": 1.17, "form": "The guest is on a site of W, 0.29 Å from its centre. Empty site: W (2.8 Å from the guest)."}, "F": {"energy, eV": 1.25, "form": "The guest is on a site of W, 0.57 Å from its centre. Empty site: W (2.6 Å from the guest)."}, "G": {"energy, eV": 0.6, "form": "The guest lies off the sites, 1.46 Å from the nearest. Empty sites: W (1.5 Å from the guest), W (1.5 Å from the guest)."}}, "hops": [{"from": "A", "to": "B", "in which": "an atom of C moves 2.23 Å", "top, eV": 1.99}, {"from": "B", "to": "A", "in which": "an atom of C moves 2.23 Å", "top, eV": 1.99}, {"from": "A", "to": "C", "in which": "an atom of W moves 2.88 Å", "top, eV": 3.34}, {"from": "C", "to": "D", "in which": "an atom of C moves 2.14 Å", "top, eV": 2.72}, {"from": "D", "to": "E", "in which": "an atom of W moves 2.81 Å", "top, eV": 3.33}, {"from": "E", "to": "F", "in which": "the guest moves 2.3 Å", "top, eV": 1.43}, {"from": "F", "to": "G", "in which": "an atom of W moves 3.03 Å", "top, eV": 3.7}, {"from": "G", "to": "F", "in which": "an atom of W moves 3.03 Å", "top, eV": 3.7}, {"from": "F", "to": "E", "in which": "the guest moves 2.3 Å", "top, eV": 1.43}, {"from": "E", "to": "D", "in which": "an atom of W moves 2.81 Å", "top, eV": 3.33}, {"from": "D", "to": "C", "in which": "an atom of C moves 2.14 Å", "top, eV": 2.72}, {"from": "C", "to": "A", "in which": "an atom of W moves 2.88 Å", "top, eV": 3.34}]}, "notes_on_the_results": {"doubts": ["The host's atoms are arranged otherwise in the lowest pair than round the lone vacancy. The other methods take r²SCAN's choice for each, which may itself make their binding energies differ."]}, "run_times": ["r²SCAN relaxation of the perfect supercell, in our DFT code (108 atoms): 67 s on 16 vCPUs (AMD EPYC).", "r²SCAN single points at the full cutoff, on the fine mesh with a search for lower electronic states, and on the coarse mesh, in our DFT code, 2 runs (107 to 108 atoms): 390 to 398 s each on 32 vCPUs (AMD EPYC, Intel Xeon).", "single points in PBEsol, RPBE, optB86b-vdW, in our DFT code, 2 runs (107 to 108 atoms): 149 to 164 s each on 8 vCPUs (AMD EPYC).", "relaxations of a reference crystal or molecule in each functional, in our DFT code, 8 runs (1 to 9 atoms): 4 to 70 s each on 8 vCPUs (AMD EPYC).", "a search for forms and paths with the learned potential PET-OMat-S 1.0, which only proposes structures (107 atoms): 1,214 s on 8 vCPUs (AMD EPYC).", "a stretch of the search for the lowest path, which is many r²SCAN relaxations and elastic bands, in our DFT code (107 atoms): 290 s on one H100.", "r²SCAN single points at the full cutoff, on the fine mesh with a search for lower electronic states, and on the coarse mesh, in our DFT code, 5 runs (107 to 108 atoms): 29 to 42 s each on one H100.", "single points in PBEsol, RPBE, optB86b-vdW, in our DFT code, 2 runs (107 to 108 atoms): 10 to 27 s each on one H100.", "a search for single sites' forms with the learned potential PET-OMat-S 1.0, which only proposes structures, 2 runs (107 to 108 atoms): 74 to 412 s each on 4 vCPUs (AMD EPYC).", "r²SCAN relaxations of one site, in our DFT code, 2 runs (107 to 108 atoms): 77 to 577 s each on 8 vCPUs (AMD EPYC)."]}